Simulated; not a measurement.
{"material": "amorphous SiO₂/largely crystalline HfO₂ with an oxide layer of 75% Ac and 25% Ce", "family": "dipole layers between amorphous silica and largely crystalline hafnia", "design": {"dopant": "Ac", "codopant": "Ce", "share": 25}, "added_cations_1e14_per_cm2": {"Ac": 5.44, "Ce": 1.81}, "method": "Learned potentials made this structure. NEP89 quenched the two films, and PET-MAD relaxed them, and then, with every mass set to 25 u, melted the middle of the stack at 5000 K, held it at 3200 K for 4.5 ps, cooled it to 1400 K in 9 ps and then to 100 K, and relaxed it. r²SCAN at 500 eV (PAW, Γ point, dipole correction) then relaxed it for up to 12 steps, towards 0.12 eV/Å. Atoms tagged 0 stayed where the potentials put them, and those tagged 2 moved as one body. The undoped stacks' and crystalline oxides' values were calculated beforehand in the DFT code, with the same PAW files. A threshold shift is the vacuum step of a blank, which is the same stack with a layer of HfO₂, less this stack's.", "check_against_measurements": "This method missed its check: for six elements, differences between mean shifts were 0.32 V off, where 0.25 was allowed and predicting no change gives 0.44. That supports a large change's direction, and not its size. The other quantities are unchecked. No measured shift was compared for Ac. No measured shift was compared for Ce.", "limits": "There is no silicon channel, gate metal or fixed charge, and the layer was put at the interface by hand. The potentials have no explicit long-range electrostatics. PET-MAD's energies favour large dipoles more than r²SCAN's do, so it probably exaggerates differences between layers. The slab's free faces can set its gap. The melt's height is fixed by an assumed volume for each oxide, which the added thickness mostly repeats.", "note": "This is one small glass. Its step scatters from glass to glass by 0.6 to 1.2 V, depending on the layer, so only the mean of many is a prediction. A state's shares are as the DFT code divides it among the atoms, and another division would give other shares.", "zero_of_the_shifts": "The blank only adds HfO₂ to HfO₂, which should shift nothing, yet its vacuum step lies 0.26 ± 0.05 V from that of the stack with no layer, for an unknown cause. So the zero of these shifts is unsure by about that much, and those from the blank were mostly more negative than the measured ones.", "threshold_shift_of_all_cells_V": {"mean": -0.518, "standard_error": 0.067, "cells": 126, "mean_from_the_stack_with_no_layer": -0.249}, "r2SCAN": {"vacuum_step_hafnia_less_silica_eV": -1.86, "slab_gap_eV": 1.57, "highest_filled_state_shares": {"O": 0.93, "Si": 0.03, "Hf": 0.0, "Ce": 0.0, "Ac": 0.04}, "lowest_empty_state_shares": {"O": 0.04, "Si": 0.0, "Hf": 0.0, "Ce": 0.95, "Ac": 0.0}, "threshold_shift_V": -0.035, "largest_force_left_eV_per_angstrom": 1.598, "dopants": {"Ac": {"effective_coordination_number": 6.13, "oxygen_bond_angstrom": 2.567, "share_of_its_oxygens_on_Si": 0.74, "share_of_its_oxygens_on_Hf": 0.35}, "Ce": {"effective_coordination_number": 4.25, "oxygen_bond_angstrom": 2.181, "share_of_its_oxygens_on_Si": 0.4, "share_of_its_oxygens_on_Hf": 0.7}}, "Si_O_Si_bridges": 39, "oxygens_on_one_Si": 19, "O_O_bonds": 0}, "structure_from_the_learned_potentials": {"cell_angstrom": [10.5, 10.5, 30.0], "elements": "O O O O Si Si O Si Si Si Si O O Si O O O O Si O O O Si O O O Si Si O Si Si Si Si O O O O Si O O O Si O Si O O O O Si O O O O O O Si Si O Si O O O O O Si O O O O Si O O Hf O O O O O O O O O O O O O O Hf O Hf O Hf O O Hf O O O O O Hf Hf O Hf O O O O O Hf O Hf Hf Hf O Hf O Hf O Hf O O O O O O Hf Hf Hf O Hf O O O Hf Hf Hf O O O O Hf Hf O O O Ce O Ac O O O O O Ac O Ac O Ac O O Ce O Ac Ac", "tags": "111001101011111101001001001001000101011101111011100000110100111010100101112111121122211222112212121121212222222112221212121211122212112121121112111111111111111111111", "positions_angstrom": [[1.333, 3.647, 10.832], [4.702, 9.362, 17.109], [2.317, 2.755, 17.176], [1.158, 9.436, 7.385], [10.282, 9.322, 8.191], [7.422, 6.013, 12.451], [1.524, 1.949, 12.624], [3.871, 9.848, 6.699], [1.871, 3.169, 15.609], [7.702, 5.45, 6.651], [3.546, 0.378, 9.534], [4.145, 6.99, 11.066], [0.865, 6.313, 10.858], [7.91, 7.092, 15.241], [6.542, 9.263, 11.997], [0.648, 4.213, 15.47], [6.388, 6.367, 6.451], [0.887, 10.064, 12.175], [8.786, 3.986, 9.044], [4.925, 8.612, 6.529], [10.171, 4.737, 9.244], [4.45, 1.598, 9.021], [5.206, 7.167, 7.212], [9.994, 0.79, 14.021], [5.641, 7.363, 8.777], [8.546, 9.056, 5.611], [6.377, 1.616, 16.19], [4.771, 2.083, 7.507], [7.656, 3.997, 5.916], [1.098, 4.949, 9.934], [1.164, 9.407, 5.773], [3.706, 4.853, 8.107], [9.131, 0.048, 6.014], [4.809, 5.015, 9.334], [3.899, 6.18, 7.172], [8.317, 3.142, 10.388], [9.299, 10.493, 7.644], [7.965, 1.723, 11.166], [7.812, 2.018, 12.74], [6.648, 6.232, 11.045], [9.624, 7.906, 7.731], [10.172, 9.774, 11.18], [8.739, 5.726, 15.506], [1.06, 0.724, 13.608], [4.272, 10.102, 10.787], [0.422, 7.996, 5.365], [2.235, 1.138, 10.159], [3.474, 7.902, 15.11], [5.29, 6.424, 10.094], [3.931, 3.467, 7.276], [6.352, 2.299, 7.375], [4.395, 0.877, 6.464], [0.125, 0.099, 5.308], [2.744, 9.601, 5.514], [7.365, 7.164, 13.641], [2.276, 2.393, 11.264], [9.46, 7.758, 6.095], [4.817, 1.705, 15.687], [7.792, 2.586, 6.722], [8.871, 6.288, 5.875], [6.535, 1.099, 10.702], [9.078, 0.478, 11.084], [9.093, 5.817, 12.236], [8.246, 1.367, 5.732], [5.662, 0.02, 11.618], [8.867, 2.793, 7.933], [5.297, 5.518, 16.186], [2.251, 5.004, 8.806], [7.91, 5.144, 8.256], [10.343, 6.864, 12.042], [3.472, 9.816, 8.287], [0.192, 9.417, 9.716], [2.047, 2.645, 19.232], [5.814, 7.282, 18.717], [1.528, 9.485, 24.69], [8.53, 9.415, 21.049], [3.357, 7.766, 19.04], [8.54, 7.5, 18.929], [6.012, 4.329, 18.945], [6.77, 5.987, 24.692], [0.792, 7.56, 18.82], [2.182, 10.07, 14.109], [1.842, 7.735, 22.873], [9.586, 9.49, 24.64], [9.582, 5.994, 24.647], [3.203, 9.448, 21.013], [3.296, 5.982, 20.96], [5.623, 0.737, 24.261], [4.373, 4.244, 22.68], [8.215, 5.99, 23.17], [6.672, 7.659, 16.139], [4.724, 7.787, 20.519], [4.372, 0.737, 22.675], [7.098, 4.239, 22.877], [9.945, 4.272, 20.546], [7.097, 0.738, 22.876], [0.408, 2.242, 20.32], [4.328, 5.997, 24.638], [5.844, 6.015, 20.905], [5.62, 9.655, 20.135], [5.626, 4.239, 24.264], [4.394, 0.672, 20.596], [7.096, 7.739, 22.879], [4.717, 4.265, 20.637], [1.846, 0.737, 22.872], [9.625, 0.739, 22.686], [9.584, 2.488, 24.641], [6.771, 9.489, 24.692], [1.843, 4.241, 22.867], [2.96, 9.486, 23.156], [4.329, 9.49, 24.63], [9.548, 0.657, 20.597], [4.502, 7.327, 16.738], [0.38, 0.737, 24.267], [9.624, 4.241, 22.687], [5.622, 7.738, 24.265], [3.193, 2.544, 20.999], [0.381, 4.238, 24.268], [8.535, 4.27, 19.07], [0.378, 7.736, 24.271], [0.517, 6.035, 20.791], [1.527, 5.984, 24.691], [2.972, 0.736, 19.061], [1.527, 2.491, 24.684], [7.098, 2.884, 15.509], [0.864, 4.338, 19.003], [7.296, 2.625, 19.313], [2.963, 5.989, 23.159], [8.213, 9.489, 23.169], [4.33, 2.49, 24.629], [2.054, 6.0, 19.29], [6.771, 2.488, 24.688], [8.518, 5.979, 21.028], [3.414, 4.218, 19.097], [8.215, 2.488, 23.167], [9.831, 7.742, 20.456], [2.962, 2.49, 23.154], [8.461, 2.532, 21.056], [5.704, 2.329, 20.549], [9.625, 7.736, 22.686], [0.399, 9.682, 20.177], [2.026, 9.295, 19.065], [7.252, 5.967, 19.41], [4.372, 7.737, 22.677], [8.419, 0.936, 18.974], [2.815, 6.053, 17.236], [3.24, 10.449, 15.971], [5.186, 0.674, 13.026], [7.1, 9.381, 18.022], [1.733, 9.491, 17.118], [1.617, 1.672, 15.05], [0.819, 7.037, 13.334], [3.747, 2.897, 11.564], [9.589, 8.314, 11.733], [5.116, 3.027, 13.382], [6.98, 4.637, 13.132], [8.016, 9.93, 13.791], [7.132, 0.234, 15.906], [8.994, 3.566, 14.238], [3.24, 3.856, 15.04], [9.095, 8.24, 15.351], [4.446, 3.968, 16.998], [6.179, 1.829, 17.798], [0.724, 6.815, 15.823], [3.019, 8.285, 12.641]]}, "structure_after_r2SCAN": {"cell_angstrom": [10.5, 10.5, 30.0], "elements": "O O O O Si Si O Si Si Si Si O O Si O O O O Si O O O Si O O O Si Si O Si Si Si Si O O O O Si O O O Si O Si O O O O Si O O O O O O Si Si O Si O O O O O Si O O O O Si O O Hf O O O O O O O O O O O O O O Hf O Hf O Hf O O Hf O O O O O Hf Hf O Hf O O O O O Hf O Hf Hf Hf O Hf O Hf O Hf O O O O O O Hf Hf Hf O Hf O O O Hf Hf Hf O O O O Hf Hf O O O Ce O Ac O O O O O Ac O Ac O Ac O O Ce O Ac Ac", "tags": "111001101011111101001001001001000101011101111011100000110100111010100101112111121122211222112212121121212222222112221212121211122212112121121112111111111111111111111", "positions_angstrom": [[1.388, 3.715, 10.835], [4.762, 9.42, 16.825], [2.506, 2.666, 16.787], [1.158, 9.436, 7.385], [10.282, 9.322, 8.191], [7.546, 5.798, 12.36], [0.985, 1.855, 12.349], [3.871, 9.848, 6.699], [1.91, 3.167, 15.297], [7.702, 5.45, 6.651], [3.482, 0.414, 9.501], [4.246, 6.872, 11.074], [0.911, 6.377, 10.785], [7.894, 6.975, 15.09], [6.572, 9.14, 11.574], [0.741, 4.296, 15.329], [6.388, 6.367, 6.451], [0.948, 9.924, 12.071], [8.786, 3.986, 9.044], [4.925, 8.612, 6.529], [10.172, 4.735, 9.237], [4.45, 1.598, 9.021], [5.206, 7.167, 7.212], [9.989, 0.301, 13.991], [5.641, 7.363, 8.777], [8.546, 9.056, 5.611], [6.429, 1.443, 16.429], [4.771, 2.083, 7.507], [7.656, 3.997, 5.916], [1.098, 4.98, 9.917], [1.164, 9.407, 5.773], [3.706, 4.853, 8.107], [9.131, 0.048, 6.014], [4.844, 4.964, 9.299], [3.899, 6.18, 7.172], [8.344, 3.111, 10.392], [9.299, 10.493, 7.644], [8.026, 1.718, 11.226], [7.947, 1.946, 12.824], [6.724, 6.006, 10.972], [9.624, 7.906, 7.731], [10.149, 9.706, 11.161], [8.611, 5.599, 15.529], [0.956, 0.622, 13.438], [4.199, 10.167, 10.778], [0.422, 7.996, 5.365], [2.098, 1.133, 9.988], [3.482, 8.013, 14.929], [5.367, 6.353, 10.065], [3.931, 3.467, 7.276], [6.352, 2.299, 7.375], [4.395, 0.877, 6.464], [0.125, 0.099, 5.308], [2.744, 9.601, 5.514], [7.455, 7.014, 13.478], [2.029, 2.284, 11.201], [9.46, 7.758, 6.095], [5.087, 1.907, 15.631], [7.792, 2.586, 6.722], [8.871, 6.288, 5.875], [6.489, 1.23, 10.862], [9.052, 0.413, 11.067], [9.188, 5.708, 12.087], [8.246, 1.367, 5.732], [5.677, -0.084, 11.517], [8.867, 2.793, 7.933], [5.429, 5.564, 15.681], [2.251, 5.004, 8.806], [7.91, 5.144, 8.256], [10.355, 6.839, 11.978], [3.472, 9.816, 8.287], [0.182, 9.363, 9.708], [2.362, 2.534, 18.843], [6.131, 7.181, 18.307], [1.895, 9.399, 24.207], [8.853, 9.334, 20.545], [3.676, 7.664, 18.547], [8.905, 7.342, 18.458], [6.297, 4.235, 18.482], [7.137, 5.901, 24.21], [1.123, 7.491, 18.412], [2.382, 10.336, 13.832], [2.209, 7.649, 22.39], [9.953, 9.404, 24.158], [9.949, 5.908, 24.165], [3.571, 9.387, 20.521], [3.632, 5.922, 20.517], [5.99, 0.651, 23.779], [4.74, 4.158, 22.197], [8.582, 5.904, 22.688], [6.632, 7.737, 15.788], [5.062, 7.675, 20.069], [4.74, 0.651, 22.192], [7.465, 4.153, 22.394], [10.244, 4.169, 20.07], [7.464, 0.652, 22.394], [0.737, 2.155, 19.917], [4.696, 5.911, 24.155], [6.198, 5.901, 20.476], [6.015, 9.472, 19.826], [5.994, 4.153, 23.782], [4.884, 0.628, 19.999], [7.464, 7.653, 22.397], [5.09, 4.138, 20.181], [2.213, 0.651, 22.39], [9.992, 0.652, 22.204], [9.951, 2.402, 24.159], [7.138, 9.403, 24.21], [2.21, 4.155, 22.384], [3.328, 9.4, 22.674], [4.696, 9.404, 24.147], [9.873, 0.587, 20.112], [4.611, 7.394, 16.428], [0.747, 0.651, 23.785], [9.991, 4.155, 22.205], [5.989, 7.652, 23.783], [3.571, 2.44, 20.544], [0.748, 4.152, 23.786], [8.869, 4.208, 18.591], [0.745, 7.65, 23.788], [0.84, 5.947, 20.365], [1.894, 5.897, 24.208], [3.294, 0.674, 18.626], [1.894, 2.404, 24.201], [7.469, 2.743, 16.624], [1.182, 4.246, 18.601], [7.62, 2.534, 18.741], [3.33, 5.902, 22.677], [8.58, 9.403, 22.686], [4.697, 2.403, 24.146], [2.369, 5.9, 18.899], [7.138, 2.402, 24.206], [8.85, 5.885, 20.568], [3.713, 4.116, 18.684], [8.582, 2.402, 22.685], [10.167, 7.649, 19.999], [3.329, 2.404, 22.672], [8.778, 2.464, 20.54], [6.122, 2.325, 20.213], [9.992, 7.649, 22.204], [0.746, 9.599, 19.802], [2.37, 9.25, 18.699], [7.571, 5.847, 18.952], [4.739, 7.651, 22.194], [8.798, 0.873, 18.459], [3.065, 5.916, 16.858], [3.363, 10.53, 15.698], [5.361, 0.373, 13.057], [7.475, 9.26, 17.725], [1.843, 9.631, 16.827], [1.334, 1.753, 14.795], [0.818, 7.024, 13.272], [3.514, 2.488, 11.683], [9.541, 8.267, 11.712], [5.225, 2.838, 13.064], [7.146, 4.457, 13.142], [7.89, 9.722, 13.606], [7.169, 0.222, 15.732], [9.005, 3.328, 14.61], [3.288, 3.717, 14.62], [9.068, 8.108, 15.3], [4.536, 4.085, 16.54], [6.077, 1.124, 18.038], [0.695, 6.858, 15.719], [3.034, 8.283, 12.461]]}, "run_times": ["melt and quench of 2 cells with the learned potential PET-MAD, 64 runs (165 atoms): 2,107 to 7,137 s each on 4 vCPUs (AMD EPYC, Intel Xeon).", "r²SCAN relaxation, 128 runs (165 atoms): 450 to 18,720 s each on 16 vCPUs (AMD EPYC, Intel Xeon).", "HSE06 single point, 4 runs (165 atoms): 809 to 3,202 s each on 16 vCPUs (AMD EPYC, Intel Xeon)."]}